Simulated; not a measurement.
{"formula": "YAlF6", "space_group": "Fm-3m", "property": "point defect", "of": {"defect": "interstitial H"}, "method": {"name": "DD-RSH-CAM supercell at one k-point, with the atoms held where r²SCAN left them after a search in PBEsol, and corrected for its size", "program": "VASP 6.6.1, with our DFT code for the band gap and the permittivities, and pydefect 0.10.1 for the correction", "known_error": "Hydrogen's levels were 0.13 eV from measured ones on average in eight semiconductors, though in wide gaps it came out deep where a shallow state is also seen."}, "notes": ["Charges from +1 to −1 were calculated, in a supercell of 48 atoms whose images lie 9.7 Å apart. There, at one mean-value k-point, away from Γ, VASP relaxed eight defect structures with PBEsol, and then, with r²SCAN, the best at each charge that the defect held. A relaxation stops, often at its first step in the second functional, once it is predicted to gain under 4 meV more in the first or 8 meV in the second, and that gain is counted. One that runs out of steps may have up to 50 meV left. The size correction (after Kumagai and Oba) uses a static permittivity of 5.1.", "In our tests on seven alkali halides, DD-RSH-CAM's gap was within 0.45 eV of the measured one in five, and 0.8 and 1.3 eV too wide in the two fluorides. So this gap may be too wide, and levels may lie nearer one edge or both than is given.", "The remaining notes are on the crystal's structure and ground state.", "The gap of a halide in r²SCAN is typically 25 to 35% too narrow, by our tests."], "caution": "Some of these results are doubtful; see the notes after them.", "values": {"host_band_gap_eV": 14.46, "stable_charges": [1, -1], "transition_levels": [{"charges": "+1/-1", "above_valence_band_eV": 9.99, "below_conduction_band_eV": 4.48}]}, "structure": {"cell": {"a": 7.949}, "sites": [["Y", "4a", 0, 0, 0], ["Al", "4b", 0.5, 0.5, 0.5], ["F", "24e", 0.273, 0, 0]], "relaxed_in": "r²SCAN", "starting_structure": "a calculated one from the Alexandria database"}, "ground_state": {"method": "r²SCAN", "program": "our DFT code", "energy_above_hull_meV_per_atom": 43, "magnetic_order": "none"}, "notes_on_the_results": {"notes": ["VASP then ran DD-RSH-CAM on three of the defect's structures and on the perfect cell, with the atoms held. Those are the states that were stable in r²SCAN or might become so, and the hybrid hasn't tested any other charge. The valence-band top is the perfect cell's highest level, moved by r²SCAN's step from its k-point to the true top, and the gap of 14.5 eV is DD-RSH-CAM's by our DFT code. DD-RSH-CAM's share of exact exchange falls from 100% at short range to 53% at long range, which is the inverse of the crystal's electronic permittivity, and is half way between at 0.3 Å.", "As the Fermi level rises through the gap, the defect's charge goes from +1 to −1. (+1/−1) lies 9.99 eV above the valence-band top and 4.48 eV below the conduction-band bottom. It takes more than one electron at once (negative U), and there the charge 0 lies 1.62 eV higher.", "Counting from the valence-band top, the study from r²SCAN's energies, in HSE06's gap of 9.6 eV, has (+1/−1) at 6.28 eV. That puts (+1/−1) 3.28 eV below HSE06's conduction-band bottom.", "At a charge of +1, it has 2 F at 1.10 to 1.25 Å, and 2 F atoms have moved 0.8 to 0.9 Å towards it. At a charge of −1, it has 1 Al at 1.64 Å and 1 Y at 2.17 Å, and one F atom has moved 2.0 Å away from it.", "At a charge of +1, DD-RSH-CAM leaves a force of 1.2 eV/Å, net of any in the perfect cell, on an atom, so that state might gain up to some tenths of an eV by relaxing.", "Only its likeliest places were calculated, so a lower one may have been missed. At a charge of −1 it has pushed one F so far that it may have taken that atom's site, and left that atom as the interstitial. The two may then cost less apart. Only the nearest neighbours are listed, so longer bonds may be left out."]}, "run_times": {"this_property": ["Our DFT code, r²SCAN DFPT permittivity and Born charges with their ground state (8 atoms, 4×4×4 k-mesh, further k-points of its own for the field's response): 13 s on 4 vCPUs (Intel Xeon).", "Our DFT code, RPA@r²SCAN dielectric matrix at one q-point with its ground state (8 atoms, 4 k-points, 1,127 empty bands, 150 eV screening cutoff): 23 s on 16 vCPUs (Intel Xeon).", "Our DFT code, DD-RSH-CAM single point (8 atoms, 4×4×4 k-mesh): 9 s on 16 vCPUs (Intel Xeon).", "Our DFT code, r²SCAN single point (8 atoms, 4×4×4 k-mesh): 6 s on 4 vCPUs (Intel Xeon).", "Our DFT code, HSE06 single point (8 atoms, 4×4×4 k-mesh): 13 s on 16 vCPUs (Intel Xeon).", "Our DFT code, r²SCAN single point with band energies (8 atoms, 5×5×5 k-mesh, bands at 4 k-points): 6 s on 4 vCPUs (Intel Xeon).", "Our DFT code, r²SCAN DFPT Γ-point phonons, permittivity and Born charges with their ground state (8 atoms, 4×4×4 k-mesh, further k-points of its own for the field's response): 30 s on 4 vCPUs (Intel Xeon).", "pydefect, finite-size charge corrections, 10 runs: 1 to 3 s each on 4 vCPUs (AMD EPYC), summing to 21 s.", "Its runs, timed or not, include those on the perfect crystal, and the semilocal search for the defect's structures."]}}